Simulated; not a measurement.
{"material": "P4₂/mnm CrO₂(101) on P6₃/mmc Ta₃AlC₂(0001)", "family": "joints between two conductors", "design": {"substrate": "Ta3AlC2", "film": "CrO2", "fit": 1}, "method": "One abrupt interface between two stoichiometric slabs in vacuum, at 0 K, with the film strained to the substrate. Indices are on the axes of each space group's standard setting. Each crystal was relaxed beforehand in r²SCAN+rVV10 in VASP. The learned potential PET-MAD ranked its faces and endings, and with D3 chose the arrangement, and but for magnetic metals and some other magnets set the film's thinning and inner displacements and each slab's far face, which DFT holds as they are. r²SCAN+rVV10 in our DFT code (PAW, 480 eV, dipole correction) relaxed up to 6 Å on each side of the interface, and the same atoms of each slab alone, for up to three pairs of endings. The values are those of the pair with the highest work of separation less the cost of its two cuts, which is the potential's less what the bare slabs gain in DFT.", "check_against_measurements": {"summary": "The works were compared with published values for 30 pairs. The 6 pairs of solid elements, whose values rest on estimated surface energies, were 0.27 J/m² off (root mean square), but the 24 of a metal on a carbide, nitride or boride, mostly measured as liquid drops and then raised by 28% (the median by which the solid metals' calculated surface energies exceed their liquids' measured surface tensions), were 1.3 J/m² too high on average, and their differences hardly beat predicting none (1.15 against 1.26 J/m²). The work functions of 41 faces, nearly all of elements, were 0.31 eV off, and 0.11 eV too low on average. Works between other compounds, and the distance, are unchecked. About a fifth of the library was added after this comparison: most of its magnets, ordered alloys and semimetals, every crystal of over 24 atoms, and those with Pr, Nd or a noble gas.", "properties": {"work of separation": {"bar": "missed, with an error in a change of 1.18 J/m², against a bar of 0.45 and 1.44 for predicting no change", "least_change_taken_as_resolved": "1.45 J/m²"}, "contact potential": {"bar": "missed, with an error in a change of 0.41 eV, against a bar of 0.30 and 0.82 for predicting no change", "least_change_taken_as_resolved": "0.45 eV"}}}, "warnings": ["r²SCAN often makes a magnetic metal's moments too large, as it may CrO₂'s.", "Nothing tests how far the two crystals would react in time, or whether this interface could be grown. Other faces, endings or oxygen contents can give very different values."], "substrate": {"formula": "Ta3AlC2", "space_group": "P6_3/mmc", "lattice_lengths_A": [3.081, 3.081, 19.154], "face": "(0001)", "cells_in_the_ending": 1, "outer_planes_before_relaxing": "Ta, C at 1.3 Å, Ta at 2.6 Å", "on_the_relaxed_bare_face": "each element's outermost atom lies at a depth of 0.0 Å for Ta, 1.2 Å for C and 7.3 Å for Al", "bare_work_function_eV": 5.08}, "film": {"formula": "CrO2", "space_group": "P4_2/mnm", "lattice_lengths_A": [4.406, 4.406, 2.914], "face": "(101)", "cells_in_the_ending": 1, "outer_planes_before_relaxing": "O₂, Cr₂ at 0.7 Å, O₂ at 1.5 Å, O₂ at 2.4 Å", "on_the_relaxed_bare_face": "each element's outermost atom lies at a depth of 0.0 Å for O and 0.7 Å for Cr", "note": "The lattice lengths are the unstrained crystal's, and the bare levels the strained film's.", "bare_work_function_eV": 5.81}, "fit": "2 cells of CrO₂(101) on 6 of Ta₃AlC₂(0001), with [10-1] along [1-100], in 49.3 Å² and 132 atoms; the film is strained by +4.9% and +1.0% in the plane and −3.3% along its normal", "values": {"work_of_separation_J_per_m2": 4.93, "shortest_distance_across_A": 1.97, "contact_potential_eV": 0.73}, "standard_errors": {}, "definitions": {"work_of_separation_J_per_m2": "The energy to part the interface into two relaxed slabs, with the film still strained.", "shortest_distance_across_A": "The shortest distance between an atom of the substrate and one of the film.", "contact_potential_eV": "The film's work function less the substrate's, on the bare faces that join."}, "search": ["the learned potential PET-MAD, with D3's dispersion, relaxed 32 placings of 2 pairs of endings, and has a work of separation of 4.15 J/m² for this one", "Ta₃AlC₂ ends, before relaxing and in one cell of its face, in Ta, C at 1.3 Å, Ta at 2.6 Å", "CrO₂ ends, before relaxing and in one cell of its face, in O₂, Cr₂ at 0.7 Å, O₂ at 1.5 Å, O₂ at 2.4 Å", "the potential has no spin, and was given V in place of Cr", "in the search, magnetic CrO₂ kept its bulk's structure throughout"], "other_endings": ["in the same DFT with Ta₃AlC₂ ending in Al, Ta at 2.2 Å, which ranks 1.01 J/m² behind: contact potential +1.60 eV and work of separation 3.97 J/m², with a bare work function of 4.21 eV for Ta₃AlC₂ and O–Al nearest across (its joined cell's furthest atom, of O, moved 0.55 Å)"], "bonding": "shortest distance across 1.97 Å (O–Ta, the film's atom first); contacts within 1.17 times their covalent radii and 0.7 Å of both atoms' shortest: O–Ta 24.3 per nm² at 1.97–2.36 Å", "magnetism": ["bulk CrO₂ is ferromagnetic, with 2.3 µB on Cr and 2.0 µB for each formula unit, which came lowest from 7 collinear starts in VASP's r²SCAN before it was relaxed, by 91 meV for each magnetic atom; longer and non-collinear orders weren't tried, and the real crystal's may differ", "in our DFT code's spheres, which differ from VASP's, its magnetic atoms nearest the interface have 2.1 µB on Cr, against 1.5 µB on Cr at the bare face; inside the slab they have 1.9 µB on Cr", "with spins started as in the bulk, the joined cell has 42.8 µB, and its parts 40.0"], "moments_of_the_structures_atoms_bohr_magnetons": [-0.06, -0.02, -0.0, -0.0, 0.0, 0.0, 0.0, -0.01, -0.0, 0.0, 0.0, -0.01, -0.06, -0.02, -0.0, -0.0, 0.0, 0.0, -0.0, -0.0, -0.0, -0.0, 0.0, -0.01, -0.06, -0.02, -0.0, -0.0, 0.0, 0.0, -0.0, -0.0, -0.0, 0.0, 0.0, -0.03, -0.06, -0.02, -0.0, -0.0, 0.0, 0.0, -0.0, -0.01, -0.0, 0.0, 0.0, -0.03, -0.06, -0.02, -0.0, -0.0, 0.0, 0.0, -0.0, -0.0, -0.0, -0.0, -0.0, -0.01, -0.06, -0.02, -0.0, -0.0, 0.0, 0.0, 0.0, -0.0, -0.0, 0.0, -0.0, -0.01, -0.37, -0.37, 1.98, 1.98, -0.08, -0.08, -0.11, -0.11, 1.86, 1.86, -0.12, -0.12, -0.11, -0.11, 1.9, 1.89, -0.1, -0.09, -0.1, -0.1, 1.97, 1.97, -0.08, -0.08, -0.02, -0.02, 2.09, 2.09, 0.02, 0.01, -0.37, -0.37, 1.98, 1.98, -0.08, -0.08, -0.11, -0.11, 1.86, 1.86, -0.12, -0.12, -0.12, -0.12, 1.92, 1.92, -0.09, -0.1, -0.08, -0.08, 1.98, 1.97, -0.08, -0.08, 0.02, 0.02, 2.11, 2.11, 0.01, 0.02], "structure": {"cell_A": [[0.0, 5.337, 0.0], [-9.244, 0.0, 0.0], [0.0, 0.0, 43.2]], "symbols": "Al Ta C Ta C Ta Al Ta C Ta C Ta Al Ta C Ta C Ta Al Ta C Ta C Ta Al Ta C Ta C Ta Al Ta C Ta C Ta Al Ta C Ta C Ta Al Ta C Ta C Ta Al Ta C Ta C Ta Al Ta C Ta C Ta Al Ta C Ta C Ta Al Ta C Ta C Ta O O Cr Cr O O O O Cr Cr O O O O Cr Cr O O O O Cr Cr O O O O Cr Cr O O O O Cr Cr O O O O Cr Cr O O O O Cr Cr O O O O Cr Cr O O O O Cr Cr O O", "substrate_atoms": 72, "positions_from_the_learned_potential_A": [[-6.16, 5.33, 6.86], [-6.17, 1.78, 9.05], [-4.62, 0.89, 10.3], [-6.16, 0.0, 11.61], [-6.16, 1.78, 12.92], [-4.62, 0.89, 14.19], [-6.16, 0.0, 16.4], [-4.62, 0.89, 18.61], [-6.17, 1.78, 19.85], [-6.18, 0.01, 21.18], [-4.59, 0.85, 22.46], [-6.14, 1.75, 23.64], [-7.7, 2.66, 6.86], [-7.71, 4.45, 9.05], [-6.16, 3.56, 10.3], [-7.7, 2.67, 11.61], [-7.7, 4.45, 12.92], [-6.16, 3.56, 14.19], [-7.7, 2.67, 16.4], [-6.16, 3.56, 18.61], [-7.71, 4.45, 19.85], [-7.71, 2.68, 21.19], [-6.16, 3.58, 22.48], [-7.65, 4.44, 23.76], [-3.08, 5.33, 6.86], [-3.08, 1.78, 9.05], [-1.54, 0.89, 10.3], [-3.08, 0.0, 11.61], [-3.08, 1.78, 12.92], [-1.54, 0.89, 14.19], [-3.08, 0.0, 16.4], [-1.54, 0.89, 18.61], [-3.07, 1.78, 19.86], [-3.08, 5.33, 21.17], [-1.54, 0.91, 22.48], [-3.07, 1.78, 23.78], [-4.62, 2.66, 6.86], [-4.63, 4.45, 9.05], [-3.08, 3.56, 10.3], [-4.62, 2.67, 11.61], [-4.62, 4.45, 12.92], [-3.08, 3.56, 14.19], [-4.62, 2.67, 16.4], [-3.08, 3.56, 18.61], [-4.63, 4.45, 19.86], [-4.62, 2.67, 21.17], [-3.11, 3.52, 22.46], [-4.64, 4.44, 23.78], [-9.24, 5.33, 6.86], [-0.0, 1.78, 9.05], [-7.7, 0.89, 10.3], [0.0, 0.0, 11.61], [0.0, 1.78, 12.92], [-7.7, 0.89, 14.19], [0.0, 0.0, 16.4], [-7.7, 0.89, 18.61], [-9.24, 1.78, 19.85], [-9.23, 0.0, 21.19], [-7.74, 0.9, 22.52], [-0.06, 1.77, 23.76], [-1.54, 2.66, 6.86], [-1.54, 4.45, 9.05], [-0.0, 3.56, 10.3], [-1.54, 2.67, 11.61], [-1.54, 4.45, 12.92], [0.0, 3.56, 14.19], [-1.54, 2.67, 16.4], [0.0, 3.56, 18.61], [-1.53, 4.45, 19.85], [-1.52, 2.68, 21.18], [-9.2, 3.56, 22.52], [-1.56, 4.42, 23.63], [-4.1, 3.22, 36.34], [-3.62, 0.55, 36.34], [-2.71, 4.35, 35.63], [-5.02, 1.68, 35.63], [-5.93, 0.13, 34.92], [-6.42, 2.8, 34.92], [-4.1, 1.6, 33.99], [-3.62, 4.27, 33.99], [-2.71, 2.72, 33.28], [-5.02, 0.05, 33.28], [-5.93, 3.85, 32.57], [-6.42, 1.18, 32.57], [-4.1, 5.31, 31.64], [-3.62, 2.64, 31.64], [-2.71, 1.1, 30.93], [-5.02, 3.77, 30.93], [-5.93, 2.22, 30.22], [-6.42, 4.89, 30.22], [-4.1, 3.69, 29.29], [-3.62, 1.02, 29.29], [-2.71, 4.81, 28.58], [-5.02, 2.14, 28.58], [-5.93, 0.6, 27.86], [-6.42, 3.27, 27.86], [-4.1, 2.06, 26.94], [-3.62, 4.73, 26.94], [-2.71, 3.19, 26.22], [-5.02, 0.52, 26.22], [-5.93, 4.31, 25.51], [-6.42, 1.64, 25.51], [-8.73, 3.22, 36.34], [-8.24, 0.55, 36.34], [-7.33, 4.35, 35.63], [-0.39, 1.68, 35.63], [-1.31, 0.13, 34.92], [-1.79, 2.8, 34.92], [-8.73, 1.6, 33.99], [-8.24, 4.27, 33.99], [-7.33, 2.72, 33.28], [-0.39, 0.05, 33.28], [-1.31, 3.85, 32.57], [-1.79, 1.18, 32.57], [-8.73, 5.31, 31.64], [-8.24, 2.64, 31.64], [-7.33, 1.1, 30.93], [-0.39, 3.77, 30.93], [-1.31, 2.22, 30.22], [-1.79, 4.89, 30.22], [-8.73, 3.69, 29.29], [-8.24, 1.02, 29.29], [-7.33, 4.81, 28.58], [-0.39, 2.14, 28.58], [-1.31, 0.6, 27.86], [-1.79, 3.27, 27.86], [-8.73, 2.06, 26.94], [-8.24, 4.73, 26.94], [-7.33, 3.19, 26.22], [-0.39, 0.52, 26.22], [-1.31, 4.31, 25.51], [-1.79, 1.64, 25.51]], "relaxed_positions_A": [[-6.16, 5.33, 6.86], [-6.17, 1.78, 9.05], [-4.62, 0.89, 10.3], [-6.16, 0.0, 11.61], [-6.16, 1.78, 12.92], [-4.62, 0.89, 14.19], [-6.16, 0.0, 16.4], [-4.62, 0.89, 18.61], [-6.19, 1.79, 19.86], [-6.17, 0.01, 21.16], [-4.63, 0.85, 22.39], [-6.05, 1.78, 23.71], [-7.7, 2.66, 6.86], [-7.71, 4.45, 9.05], [-6.16, 3.56, 10.3], [-7.7, 2.67, 11.61], [-7.7, 4.45, 12.92], [-6.16, 3.56, 14.19], [-7.7, 2.67, 16.4], [-6.16, 3.56, 18.61], [-7.72, 4.45, 19.88], [-7.71, 2.69, 21.23], [-6.21, 3.58, 22.46], [-7.55, 4.56, 24.06], [-3.08, 5.33, 6.86], [-3.08, 1.78, 9.05], [-1.54, 0.89, 10.3], [-3.08, 0.0, 11.61], [-3.08, 1.78, 12.92], [-1.54, 0.89, 14.19], [-3.08, 0.0, 16.4], [-1.54, 0.89, 18.61], [-3.07, 1.78, 19.85], [-3.09, 5.33, 21.12], [-1.5, 0.91, 22.46], [-3.11, 1.7, 23.61], [-4.62, 2.66, 6.86], [-4.63, 4.45, 9.05], [-3.08, 3.56, 10.3], [-4.62, 2.67, 11.61], [-4.62, 4.45, 12.92], [-3.08, 3.56, 14.19], [-4.62, 2.67, 16.4], [-3.08, 3.56, 18.61], [-4.64, 4.45, 19.85], [-4.62, 2.66, 21.11], [-3.07, 3.52, 22.39], [-4.6, 4.37, 23.61], [-9.24, 5.33, 6.86], [-0.0, 1.78, 9.05], [-7.7, 0.89, 10.3], [0.0, 0.0, 11.61], [0.0, 1.78, 12.92], [-7.7, 0.89, 14.19], [0.0, 0.0, 16.4], [-7.7, 0.89, 18.61], [-9.23, 1.78, 19.88], [-9.23, 0.02, 21.22], [-7.73, 0.94, 22.65], [-0.15, 1.89, 24.06], [-1.54, 2.66, 6.86], [-1.54, 4.45, 9.05], [-0.0, 3.56, 10.3], [-1.54, 2.67, 11.61], [-1.54, 4.45, 12.92], [0.0, 3.56, 14.19], [-1.54, 2.67, 16.4], [0.0, 3.56, 18.61], [-1.52, 4.46, 19.86], [-1.53, 2.68, 21.16], [-9.22, 3.61, 22.65], [-1.65, 4.45, 23.71], [-4.1, 2.86, 36.23], [-3.61, 0.19, 36.23], [-2.7, 3.98, 35.51], [-5.01, 1.31, 35.51], [-5.92, -0.23, 34.8], [-6.41, 2.44, 34.8], [-4.1, 1.23, 33.87], [-3.61, 3.9, 33.87], [-2.7, 2.36, 33.16], [-5.01, -0.31, 33.16], [-5.92, 3.48, 32.45], [-6.41, 0.81, 32.45], [-4.1, 4.95, 31.52], [-3.61, 2.28, 31.52], [-2.7, 0.73, 30.81], [-5.01, 3.4, 30.81], [-5.89, 1.83, 30.13], [-6.46, 4.49, 30.11], [-4.14, 3.32, 29.12], [-3.57, 0.65, 29.12], [-2.69, 4.39, 28.49], [-5.02, 1.72, 28.49], [-5.88, 0.12, 27.78], [-6.47, 2.8, 27.76], [-4.21, 1.67, 26.71], [-3.5, 4.34, 26.71], [-2.77, 2.7, 26.19], [-4.94, 0.03, 26.19], [-5.86, 3.67, 25.11], [-6.57, 0.89, 25.39], [-8.72, 2.86, 36.23], [-8.23, 0.19, 36.23], [-7.32, 3.98, 35.51], [-0.39, 1.31, 35.51], [-1.3, -0.23, 34.8], [-1.79, 2.44, 34.8], [-8.72, 1.23, 33.87], [-8.23, 3.9, 33.87], [-7.32, 2.36, 33.16], [-0.39, -0.31, 33.16], [-1.3, 3.48, 32.45], [-1.79, 0.81, 32.45], [-8.72, 4.95, 31.52], [-8.23, 2.28, 31.52], [-7.32, 0.73, 30.81], [-0.39, 3.4, 30.81], [-1.25, 1.82, 30.11], [-1.82, 4.5, 30.13], [-8.77, 3.33, 29.06], [-8.19, 0.66, 29.06], [-7.29, 4.39, 28.48], [-0.42, 1.72, 28.48], [-1.23, 0.13, 27.76], [-1.83, 2.79, 27.78], [-8.9, 1.65, 26.2], [-8.05, 4.32, 26.21], [-7.29, 2.54, 26.14], [-0.42, -0.13, 26.14], [-1.14, 3.56, 25.39], [-1.84, 1.0, 25.11]], "largest_force_eV_per_A": 0.053}, "run_times": ["structure search with the learned potential PET-MAD and D3 (132 atoms): 151 s on 16 vCPUs (Intel Xeon).", "r²SCAN+rVV10 relaxation of a slab in our DFT code, 8 runs (60 to 132 atoms): 138 to 4,448 s each on 16 vCPUs (Intel Xeon).", "r²SCAN+rVV10 single point of a slab in our DFT code (132 atoms): 5,286 s on 60 vCPUs (Intel Xeon).", "r²SCAN+rVV10 single point of a slab in our DFT code, 3 runs (60 to 72 atoms): 116 to 166 s each on 16 vCPUs (Intel Xeon).", "r²SCAN+rVV10 single point of a slab in our DFT code (132 atoms): 1,071 s on 60 vCPUs (Intel Xeon)."]}